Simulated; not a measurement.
{"subject": "Segregation of Si in place of Al to the Σ5 (310)[001] symmetric tilt boundary of Al3Sc (L12)", "series": ["Guests in place of Al at the Σ5 (310)[001] symmetric tilt boundary of Al3Sc (L12), in which the guest changes", "Si in place of Al at the grain boundaries of Al3Sc (L12), in which the boundary changes"], "method": "Plane-wave PAW r²SCAN, at a cutoff of 330 eV, with no spin–orbit coupling, zero-point energy or entropy. The periodic cell has 176 sites and one guest for every 1.06 nm² of the boundary, 8.2 Å from its images. Its size is fixed, and its second boundary, whose atoms are held, is 14.6 Å away. The learned potential PET-MAD proposed forms at the boundary from 97 starts. r²SCAN relaxed 7 of those forms, mostly the likeliest to be lowest. The perfect crystal, in a cell of 108 sites, was searched likewise. Throughout, the perfect crystal included, the guest replaces one Al atom. It may prefer another sort of site, which isn't compared here. A guest beside a vacancy wasn't tried, and a large one may lie lower there. Relaxations ran to 0.015 eV/Å, looser than the program's default, on 4 k-points with a Gaussian smearing of 0.25 eV. Each energy is a single point on 19 k-points, at a smearing of 0.15 eV, with a search for lower electronic states, extrapolated to no smearing. In those the program solves a few k-points and interpolates to the rest, which isn't its default, and the search's trials take a coarser mesh. The other cells' meshes are about as dense. The other methods are such single points on r²SCAN's lowest structures, scaled to their own volume of Al3Sc: PBEsol (300 eV, lengths × 0.9961) and RPBE (300 eV, lengths × 1.0128). Neighbours are an element's atoms up to 1.25 times as far as its nearest. A Bader charge is left out where the program warned that the basins are ill-defined. A segregation energy is a form's energy less that of the guest's lowest form in the perfect crystal, so a negative one means that the boundary binds it. Whether the guest would dissolve or precipitate isn't tested.", "known_errors": "In our tests on 6 cases in conducting compounds, twice the area moved the lowest segregation energy by 0.03 eV on average (3% of the mean size, and at most 0.05 eV), and the change in the work of separation by 0.02 eV on average (2% of the mean size, and at most 0.03 eV). Harder searches on other potentials found a form over 0.05 eV lower, in the bulk or at the boundary, in 1 of 20 random cases, and on the faces in 1 of 20. The wider cells were of NiAl, RuAl and TiN, the searches were in those, ZrN and TaN, and neither had a silicide or an antisite.", "lab_check": "Too few measurements could be compared to pass or fail our segregation energies in conducting compounds. Against the only one, a loosely measured free energy in NiAl, r²SCAN bound the guest too strongly, by 438% of the measured size.", "clean_boundary": {"method": "r²SCAN", "crystal": "L12", "sigma": 5, "disorientation_deg": 36.87, "energy_J_m2": 0.948, "excess_volume_A": 0.36, "work_of_separation_J_m2": 2.34, "roomiest_hole_radius_A": 2.33, "roomiest_hole_radius_in_the_bulk_A": 2.04, "repeat_in_coincidence_cells": 1, "found_by": "A search of 14,203 trials on interatomic potentials, ranked by the learned PET-MAD, varied the grains' slide, the boundary's number of atoms and its repeat, at the crystal's composition. r²SCAN relaxed the lowest candidates, and this is the lowest of those that ended soundly, or the simplest that ties with it."}, "in_the_perfect_crystal": [{"form": "in place of Al", "r²SCAN": {"site_without_the_guest": {"neighbours": "4 Sc at a mean 2.89 Å and 8 Al at a mean 2.89 Å", "Voronoi_volume_A3": 17.1}, "guest_to_neighbours_A": {"Sc": [2.83, 2.83, 2.83, 2.83], "Al": [2.9, 2.9, 2.9, 2.9, 2.91, 2.91, 2.91, 2.91]}, "guest_Voronoi_volume_A3": 16.8, "largest_move_of_the_host_A": 0.06, "guest_Bader_charge_e": -1.61}}], "at_the_boundary": [{"form": "in place of Al, 1.9 Å from the plane", "such_places_per_nm2": 1.89, "r²SCAN": {"site_without_the_guest": {"neighbours": "6 Al at a mean 2.76 Å and 4 Sc at a mean 2.91 Å", "Voronoi_volume_A3": 17.0}, "guest_to_neighbours_A": {"Al": [2.49, 2.66, 2.68, 2.68, 2.71], "Sc": [2.81, 2.81, 2.86, 2.86]}, "guest_Voronoi_volume_A3": 16.2, "largest_move_of_the_host_A": 0.11, "segregation_energy_eV": -0.55}}, {"form": "in place of Al, 0.6 Å from the plane (the tightest site)", "such_places_per_nm2": 1.89, "r²SCAN": {"site_without_the_guest": {"neighbours": "7 Al at a mean 2.74 Å and 3 Sc at a mean 2.90 Å", "Voronoi_volume_A3": 16.5}, "guest_to_neighbours_A": {"Al": [2.69, 2.7, 2.71, 2.71, 2.76, 2.76, 2.77], "Sc": [2.84, 2.84, 2.84]}, "guest_Voronoi_volume_A3": 16.0, "largest_move_of_the_host_A": 0.06, "guest_Bader_charge_e": -2.28, "segregation_energy_eV": -0.55}}, {"form": "in place of Al, 1.8 Å from the plane", "such_places_per_nm2": 1.89, "r²SCAN": {"site_without_the_guest": {"neighbours": "6 Al at a mean 2.75 Å and 4 Sc at a mean 2.93 Å", "Voronoi_volume_A3": 17.3}, "guest_to_neighbours_A": {"Al": [2.61, 2.73, 2.78, 2.78, 2.78, 2.81], "Sc": [2.81, 2.81, 2.93, 2.93]}, "guest_Voronoi_volume_A3": 16.9, "largest_move_of_the_host_A": 0.06, "guest_Bader_charge_e": -2.12, "segregation_energy_eV": -0.52}}, {"form": "in place of Al, 0.4 Å from the plane", "such_places_per_nm2": 1.89, "r²SCAN": {"site_without_the_guest": {"neighbours": "6 Al at a mean 2.77 Å and 4 Sc at a mean 2.91 Å", "Voronoi_volume_A3": 16.7}, "guest_to_neighbours_A": {"Al": [2.6, 2.61, 2.68, 2.68, 2.83], "Sc": [2.77, 2.77, 2.8, 2.8]}, "guest_Voronoi_volume_A3": 16.0, "largest_move_of_the_host_A": 0.12, "segregation_energy_eV": -0.35}}, {"form": "in place of Al, 2.8 Å from the plane", "such_places_per_nm2": 1.89, "r²SCAN": {"site_without_the_guest": {"neighbours": "6 Al at a mean 2.90 Å and 6 Sc at a mean 3.04 Å", "Voronoi_volume_A3": 18.4}, "guest_to_neighbours_A": {"Al": [2.66, 2.71, 3.08, 3.1, 3.11, 3.11], "Sc": [2.84, 2.84, 2.87, 2.87, 3.15, 3.16]}, "guest_Voronoi_volume_A3": 18.1, "largest_move_of_the_host_A": 0.12, "guest_Bader_charge_e": -1.68, "segregation_energy_eV": -0.23}}, {"form": "in place of Al, 2.4 Å from the plane", "such_places_per_nm2": 1.89, "r²SCAN": {"site_without_the_guest": {"neighbours": "7 Al at a mean 2.91 Å and 5 Sc at a mean 3.02 Å", "Voronoi_volume_A3": 18.1}, "guest_to_neighbours_A": {"Al": [2.74, 2.74, 2.87, 3.05, 3.06, 3.07, 3.1], "Sc": [2.78, 2.79, 2.86, 2.86, 3.45]}, "guest_Voronoi_volume_A3": 17.8, "largest_move_of_the_host_A": 0.1, "segregation_energy_eV": -0.19}}, {"form": "in place of Al, 0.7 Å from the plane (the roomiest site)", "such_places_per_nm2": 1.89, "r²SCAN": {"site_without_the_guest": {"neighbours": "6 Al at a mean 2.78 Å and 4 Sc at a mean 3.04 Å", "Voronoi_volume_A3": 18.7}, "guest_to_neighbours_A": {"Al": [2.51, 2.7, 2.71, 2.81, 2.98, 2.99], "Sc": [2.76, 2.82, 3.12, 3.13]}, "guest_Voronoi_volume_A3": 17.9, "largest_move_of_the_host_A": 0.14, "guest_Bader_charge_e": -2.0, "segregation_energy_eV": -0.18}}], "lowest_form": {"segregation_energy_eV": {"r²SCAN": -0.55, "PBEsol": -0.49, "RPBE": -0.5}, "agreement": "The methods agree on the sign. In r²SCAN, PBEsol and RPBE the boundary binds the guest. They span 0.06 eV, or 11% of the largest."}, "cohesion": {"method": "The cell is parted at the weakest cut that was found for the clean boundary (others may be as weak) by 13 Å of vacuum, with a dipole correction, and relaxed. The change in the work of separation is the guest's energy on the faces less that in its lowest form at the boundary (Rice and Wang's measure), so a positive one strengthens it and a negative one embrittles it. This is ideal brittle parting, with no plasticity, and it matters only as far as the guest gathers there. r²SCAN relaxed 6 of the potential's forms on the faces.", "lab_check": "Too few measurements could be compared to pass or fail our changes to cohesion in conducting compounds. r²SCAN had the right sign for 0 of 2 guests that mechanical tests find to strengthen NiAl's boundaries, or for 2 of 2 with the guest left where the cut finds it. No other compound was checked.", "with_the_guest_in_its_lowest_form_on_or_just_under_either_face": {"form": "in place of Al, 0.2 Å beneath the outermost plane of a face that ends in Al", "r²SCAN": {"site_without_the_guest": {"neighbours": "4 Al at a mean 2.77 Å and 2 Sc at a mean 2.89 Å"}, "guest_to_neighbours_A": {"Al": [2.63, 2.64, 2.65, 2.65], "Sc": [2.77, 2.77]}, "largest_move_of_the_host_A": 0.07, "guest_Bader_charge_e": -2.01, "change_in_work_function_eV": -0.05, "segregation_energy_eV": -0.82}, "change_in_work_of_separation_eV_per_guest": {"r²SCAN": -0.27, "PBEsol": -0.17, "RPBE": -0.24}, "at_this_coverage": {"r²SCAN": {"J_m2": -0.04, "percent_of_the_clean_work": -1.8}}, "agreement": "The methods agree on the sign. In r²SCAN, PBEsol and RPBE it lowers the work of separation of the boundary. They span 0.10 eV, or 37% of the largest."}, "with_the_guest_left_where_that_cut_finds_it": {"form": "in place of Al, 1.4 Å beneath the outermost plane of a face that ends in Al, though open to the vacuum", "r²SCAN": {"site_without_the_guest": {"neighbours": "4 Al at a mean 2.81 Å and 4 Sc at a mean 2.90 Å"}, "guest_to_neighbours_A": {"Al": [2.73, 2.75, 2.76, 2.78], "Sc": [2.79, 2.79, 2.81, 2.81]}, "largest_move_of_the_host_A": 0.13, "guest_Bader_charge_e": -2.02, "change_in_work_function_eV": -0.04, "segregation_energy_eV": -0.81}, "change_in_work_of_separation_eV_per_guest": {"r²SCAN": -0.25, "PBEsol": -0.2, "RPBE": -0.23}, "at_this_coverage": {"r²SCAN": {"J_m2": -0.04, "percent_of_the_clean_work": -1.6}}, "agreement": "The methods agree on the sign. In r²SCAN, PBEsol and RPBE it lowers the work of this parting, which isn't the easiest. They span 0.05 eV, or 20% of the largest."}}, "structure": {"about": "The lowest form at the boundary, relaxed in r²SCAN, in Å, from the guest outwards. The boundary is normal to z.", "cell": [[8.173, 0.0, 0.0], [4.087, 12.923, 0.0], [0.0, 0.0, 29.149]], "atoms": "Si 0.00 0.00 0.00; Al 0.01 0.29 2.47; Al 0.00 -2.46 -1.02; Al 2.03 -0.56 -1.66; Al -2.03 -0.56 -1.66; Al 0.00 1.45 -2.29; Sc -1.99 1.97 -0.24; Sc 1.99 1.97 -0.24; Sc 2.01 -1.71 1.11; Sc -2.01 -1.71 1.11; Al 0.00 2.90 1.58; Al 0.00 -1.14 -3.59; Al 0.00 -3.78 1.37; Al 4.09 0.04 0.02; Al 0.00 4.07 -0.88; Al -2.04 2.28 3.12; Al 2.05 2.28 3.12; Sc 0.00 -2.31 3.85; Sc 2.04 -3.10 -2.98; Sc -2.04 -3.10 -2.98; Sc 2.04 0.80 -4.22; Sc -2.04 0.80 -4.22; Al -2.04 -0.36 4.32; Al 2.04 -0.36 4.32; Al 4.09 0.27 2.55; Al 2.04 3.36 -2.88; Al -2.04 3.36 -2.88; Al -4.09 -2.47 -1.01; Al 2.04 -4.42 -0.33; Al -2.04 -4.42 -0.33; Al 4.09 1.49 -2.27; Al 4.09 2.82 1.53; Sc 0.00 1.59 5.12; Al 0.00 -5.02 -2.35; Al -4.09 -1.14 -3.59; Sc -2.06 4.98 1.51; Sc 2.06 4.98 1.51; Al 0.00 2.74 -4.90; Al -2.04 -4.24 3.15; Al 2.05 -4.24 3.15; Al 0.00 4.25 3.80; Al -4.09 -3.76 1.37; Al 4.09 4.06 -0.87; Sc -4.08 -2.31 3.86; Al 0.00 -3.72 -4.92; Al -2.04 -1.78 -5.54; Al 2.04 -1.78 -5.54; Al 0.00 0.17 -6.18; Al 0.00 -6.23 0.14; Al 0.00 5.30 -3.60; Al 0.00 -1.00 6.39; Sc 2.04 5.97 -1.73; Sc -2.04 5.97 -1.73; Al 0.00 -6.14 2.79; Sc 4.09 1.59 5.13; Al -2.04 -2.95 5.76; Al 2.05 -2.95 5.76; Al -4.09 -5.01 -2.35; Al 4.09 2.73 -4.90; Al 4.09 4.24 3.78; Al -2.04 3.52 5.77; Al 2.05 3.52 5.77; Al 0.00 -4.89 5.18; Al 2.05 -5.67 -4.28; Al -2.05 -5.67 -4.28; Al -4.09 -3.72 -4.92; Al -2.04 0.93 7.06; Al 2.04 0.93 7.06; Al 4.09 0.17 -6.18; Al -2.04 2.10 -6.83; Al 2.04 2.10 -6.83; Al -4.09 -6.23 0.14; Sc -2.04 4.67 -5.54; Sc 2.04 4.67 -5.53; Al 4.09 5.30 -3.60; Al -4.08 -1.00 6.40; Al -2.04 6.04 4.42; Al 2.05 6.03 4.42; Al 0.00 -2.42 -7.50; Al -4.09 -6.14 2.79; Al -4.08 -4.89 5.17; Al 0.00 2.86 7.73; Sc -2.04 -0.46 -8.11; Sc 2.05 -0.46 -8.11; Sc -2.04 -4.36 -6.86; Sc 2.04 -4.36 -6.86; Sc 0.00 5.43 6.46; Sc 0.00 -3.59 7.70; Al 0.00 4.03 -7.50; Al -2.04 -1.65 8.35; Al 2.05 -1.65 8.35; Al 0.00 -6.31 -6.21; Al -4.08 -2.42 -7.50; Al 0.00 1.45 -8.80; Sc 0.00 0.29 9.02; Al 4.09 2.86 7.73; Al -2.04 -5.54 7.07; Al 2.04 -5.54 7.07; Sc 4.09 5.43 6.46; Sc -4.08 -3.59 7.70; Al 4.09 4.03 -7.50; Al -4.09 -6.31 -6.21; Al 4.09 1.45 -8.80; Al -2.04 4.80 8.39; Al 2.05 4.80 8.39; Sc 4.09 0.29 9.02; Al -2.04 -3.06 -9.40; Al 2.05 -3.06 -9.40; Al -2.04 2.22 9.66; Al 2.05 2.22 9.66; Al 0.00 -5.00 -8.80; Al 0.00 -1.06 -10.15; Sc -2.04 3.37 -9.43; Sc 2.05 3.37 -9.43; Al -2.04 5.96 -8.16; Al 2.04 5.96 -8.16; Al 0.00 -2.30 10.29; Al -2.04 -4.24 9.65; Al 2.05 -4.24 9.65; Al -4.09 -5.00 -8.80; Al 0.00 -6.18 9.03; Al -4.08 -1.06 -10.15; Al -2.04 0.73 -10.79; Al 2.05 0.73 -10.79; Sc 0.00 4.16 10.34; Al -2.04 -0.35 10.96; Al 2.05 -0.35 10.96; Al -4.08 -2.30 10.29; Al 0.00 5.33 -10.22; Al -4.08 -6.18 9.03; Al 0.00 2.69 -11.45; Al 0.00 1.58 11.66; Sc 4.09 4.16 10.34; Al 0.00 -3.70 -11.41; Al -2.04 -1.80 -11.79; Al 2.05 -1.80 -11.79; Al 4.09 5.33 -10.22; Sc -2.04 -5.64 -10.71; Sc 2.05 -5.64 -10.71; Al 4.09 2.69 -11.45; Al 4.09 1.58 11.66; Sc 0.00 -4.87 11.59; Al -4.08 -3.70 -11.41; Al -2.04 6.10 10.99; Al 2.05 6.10 10.99; Al -2.04 -2.96 12.22; Al 2.05 -2.96 12.22; Sc 0.00 -1.02 12.83; Al -2.04 3.48 12.28; Al 2.05 3.48 12.28; Al -2.04 4.70 -12.00; Al 2.05 4.70 -12.00; Sc 0.00 0.00 -13.08; Sc -4.08 -4.87 11.59; Al -2.04 2.14 -13.03; Al 2.05 2.14 -13.03; Sc -4.08 -1.02 12.83; Sc -4.08 0.00 -13.08; Al -2.04 0.88 13.69; Al 2.05 0.88 13.69; Al -2.04 -4.17 -13.20; Al 2.05 -4.17 -13.20; Al 0.00 5.50 12.94; Sc 0.00 2.92 14.29; Al 4.09 5.50 12.94; Al 0.00 -3.54 14.24; Al -2.04 -1.73 -14.44; Al 2.05 -1.73 -14.44; Al -2.04 -5.50 13.57; Al 2.05 -5.50 13.57; Sc 0.00 -6.21 -13.43; Sc 4.09 2.92 14.29; Al -4.08 -3.54 14.24; Sc -4.08 -6.21 -13.43; Al -2.04 4.90 -14.54; Al 2.05 4.90 -14.54"}, "run_times": ["relaxations with the learned potential PET-MAD, which propose the guest's sites, 3 runs (108 to 176 atoms): 61 to 565 s each on 16 vCPUs (AMD EPYC).", "r²SCAN relaxation, 19 runs (108 to 176 atoms): 29 to 380 s each on 8 vCPUs (AMD EPYC, Intel Xeon).", "r²SCAN single point, with a search for lower electronic states, in the DFT code, 2 runs (108 atoms): 216 to 222 s each on 8 vCPUs (AMD EPYC).", "PBEsol stresses of the perfect crystal, for its lattice, in the DFT code (4 atoms): 5 s on 16 vCPUs (AMD EPYC).", "PBEsol single point, with a search for lower electronic states, in the DFT code, 2 runs (108 atoms): 82 to 84 s each on 8 vCPUs (AMD EPYC).", "RPBE stresses of the perfect crystal, for its lattice, in the DFT code (4 atoms): 5 s on 16 vCPUs (AMD EPYC).", "RPBE single point, with a search for lower electronic states, in the DFT code, 2 runs (108 atoms): 65 to 97 s each on 8 vCPUs (AMD EPYC).", "r²SCAN single point, with a search for lower electronic states, in the DFT code, 11 runs (176 atoms): 30 to 52 s each on one H200.", "PBEsol single point, with a search for lower electronic states, in the DFT code, 4 runs (176 atoms): 21 to 23 s each on one H200.", "PBEsol single point, with a search for lower electronic states, in the DFT code (176 atoms): 21 s on one H100.", "RPBE single point, with a search for lower electronic states, in the DFT code, 4 runs (176 atoms): 19 to 25 s each on one H200.", "RPBE single point, with a search for lower electronic states, in the DFT code (176 atoms): 24 s on one H100."]}